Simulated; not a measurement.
{"formula": "Hf3TiO8", "space_group": "P-1", "property": "point defect", "of": {"defect": "F on O's site", "site": ["O", "2i", 0.426, 0.6567, 0.9168]}, "method": {"name": "r²SCAN supercell at one k-point, searched from several starting structures in PBEsol, corrected for its size, and set against HSE06's band edges", "program": "VASP 6.6.1, with our DFT code for the band edges and the permittivity, and pydefect 0.10.1 for the correction", "known_error": "Twenty donors' levels were 0.15 eV from measured ones on average, but the seven deeper than 0.1 eV were 0.4 off and the worst 1.4; formation energies were 0.5 eV off for Schottky and Frenkel pairs, nearly all in halides, and a like calculation of neutral oxygen vacancies was 0.8 eV off."}, "notes": ["Only the nearest neighbours are listed, so longer bonds may be left out. An element's sites are numbered in the order in which the structure lists them.", "The remaining notes are on the crystal's structure and ground state.", "In a wide-gap oxide of Ti, V, Nb, Ta, Mo or W, the gap in r²SCAN is typically 0 to 15% below the measured edge of absorption, by our tests."], "caution": "Some of these results are doubtful; see the notes after them.", "values": {"stable_charges": null, "transition_levels": null, "formation_energy_with_fermi_level_at_valence_band_top_eV": null, "formation_energy_with_fermi_level_in_mid_gap_eV": null}, "structure": {"cell": {"a": 5.044, "b": 5.26, "c": 10.203, "alpha": 90.66, "beta": 90.83, "gamma": 99.17}, "sites": [["Hf", "2i", 0.2154, 0.2859, 0.4804], ["Hf", "2i", 0.2183, 0.2916, 0.9786], ["Hf", "2i", 0.2201, 0.794, 0.7704], ["Ti", "2i", 0.2484, 0.7938, 0.2731], ["O", "2i", 0.0391, 0.0346, 0.6243], ["O", "2i", 0.0505, 0.0217, 0.1219], ["O", "2i", 0.0613, 0.533, 0.6248], ["O", "2i", 0.0633, 0.5293, 0.1342], ["O", "2i", 0.4273, 0.6471, 0.407], ["O", "2i", 0.426, 0.6567, 0.9168], ["O", "2i", 0.4337, 0.137, 0.3383], ["O", "2i", 0.4449, 0.16, 0.8323]], "relaxed_in": "r²SCAN", "starting_structure": "an ordered model of a disordered alloy, made by putting other elements into a structure from the Materials Project or the Crystallography Open Database and relaxing it with the learned potential PET-OMat"}, "ground_state": {"method": "r²SCAN", "program": "our DFT code", "energy_above_hull_meV_per_atom": 27, "magnetic_order": "none"}, "notes_on_the_results": {"notes": ["Charges from +1 to −1 were calculated, in a supercell of 96 atoms whose images lie 10.5 Å apart. There, at one mean-value k-point, away from Γ, VASP relaxed 42 defect structures with PBEsol, and then, with r²SCAN, the best at each charge that the defect held. A relaxation stops, often at its first step in the second functional, once it is predicted to gain under 4 meV more in the first or 8 meV in the second, and that gain is counted. One that runs out of steps may have up to 50 meV left. The size correction (after Kumagai and Oba) uses a static permittivity of 18 to 30 by axis. Each of three sites of O had its own search through the charges. The numbers here are for the site O6, on which the defect costs least in PBEsol at a charge of +1. Of the eight sites that O has, only three were calculated.", "The band edges are HSE06's, by our DFT code, 4.6 eV apart. Aligned by the mean electrostatic potential, HSE06's valence-band top lies 0.67 eV below r²SCAN's, and its conduction-band bottom 0.63 eV above r²SCAN's, whose gap is 3.29 eV with the supercell's settings. These values leave out spin–orbit coupling, which hardly changes the ground state's gap. Unless it is said below, a deep level stays put while those edges move, so its depth changes by that edge's shift.", "The defect's levels aren't settled, since at a charge of −1 a run didn't finish or didn't settle.", "The study goes on without counting those runs of the defect, so none of the numbers below is settled. That leaves no calculated state at a charge of −1, though one there may be stable. It may lie far lower, so any formation energy below may be far too high, and any charge beyond those that were calculated is a guess. As the Fermi level rises through the gap, the defect's charge goes from +1 to 0. (+1/0) lies 3.65 eV above the valence-band top and 0.94 eV below the conduction-band bottom: its electron traps itself on a single Ti (one with 7 O neighbours). That comes from the closed shell's own orbital, counted from the band edge, which avoids the self-interaction that spreads such a carrier. This level moves with that edge, so HSE06's shift is no part of its depth.", "At a charge of +1, it has 3 Hf at 2.14 to 2.29 Å and 2 O at 2.49 to 2.54 Å, where O had 3 Hf at 2.01 to 2.14 Å and 2 O at 2.56 Å. At a charge of 0 the defect has the trapped electron. 88% of its orbital is on one Ti. The Ti's 7 bonds to O, of 1.88 to 2.39 Å, change by between −0.02 and +0.11 Å.", "Formation energy, not settled: −1.12 eV with the Fermi level in mid-gap (−3.41 eV at the valence-band top and 0.24 eV at the conduction-band bottom), under the conditions of growth that favour the defect most, with chemical potentials, counted from the elements at 0 K, of −4.13 eV for F and −3.78 eV for O, in equilibrium with solid TiO₂ from the Materials Project and solid Ti₃O₅F (structure by analogy). Where the energy is below zero, the defect would form until it had moved the Fermi level. These energies put the crystal 27 meV per atom above its competing phases of other formulas, which is within the functional's error, so it is taken as level with them, which narrows the chemical potentials' range or fixes them.", "At a charge of 0 the defect can capture a hole from the valence-band top, which frees 3.65 eV. Its luminescence isn't settled, since its levels aren't, so these numbers are only for information. The atoms then move, by 1.3 amu^½ Å in mass-weighted distance, and give 0.75 eV to phonons, so the emission peaks at 2.90 eV. Of that relaxation, 0.27 eV is the correction for the cell's size, mostly for the ions' polarisation beyond it. The motion and its forces are only those within the cell. By the forces that set off that motion, the phonons' mean energy is 77 meV, and so the Huang–Rhys factor is 9.7. That makes the band 0.57 eV wide at half its height in the cold, and 0.60 eV at 300 K. The two states' parabolas cross 2.8 eV up, which is the classical barrier to capture without light. Any error in HSE06's gap passes into these energies.", "At a charge of −1 at least one starting structure didn't settle, or rearranged the whole cell, and is left out. At a charge of −1 the extra electrons spread widely from each of the search's usual starting structures that settled in PBEsol, whose conduction band lies too low. A DX centre isn't ruled out.", "The levels on the other sites are only for information, and are from r²SCAN's energies, counted from HSE06's valence-band top. On O2 it costs 0.32 eV more in mid-gap, and has (+1/0) at 3.59 eV. On O1 it costs 0.39 eV more in mid-gap, and has (+1/0) at 3.64 eV."]}, "run_times": {"this_property": ["Our DFT code, r²SCAN single point (24 atoms, 40 k-points): 21 s on 4 vCPUs (Intel Xeon 6975P-C).", "Our DFT code, HSE06 single point with band energies (24 atoms, 18 k-points, bands at 7 k-points): 2.8 min on 16 vCPUs (AMD EPYC).", "Our DFT code, r²SCAN single point with band energies (24 atoms, 72 k-points, bands at 4 k-points): 32 s on 4 vCPUs (Intel Xeon 6975P-C).", "Our DFT code, r²SCAN DFPT Γ-point phonons, permittivity and Born charges with their ground state (24 atoms, 40 k-points, further k-points of its own for the field's response): 3.3 min on 16 vCPUs (Intel Xeon).", "pydefect, finite-size charge corrections, 54 runs: 2 to 3 s each on 4 vCPUs (Intel Xeon), summing to 1.9 min.", "Its runs, timed or not, include those on the perfect crystal, and any on an element, but not those behind its hull of competing phases."]}}